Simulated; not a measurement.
{"formula": "AlN", "space_group": "P6_3mc", "property": "the optical frequencies, with the atoms that move in each", "method": {"name": "lattice dynamics at Γ, starting from the crystal as relaxed in optB88-vdW", "program": "VASP 6.6.1", "run_in": "optB88-vdW", "as_run": ["VASP calculated the vibrations at Γ from displacements in optB88-vdW, for the relaxed crystal."], "in_general": "The harmonic frequencies at the zone centre of the primitive cell are calculated in the ground state's own method and magnetic order, for a metal or an insulator. They leave out the longitudinal shift, anharmonicity and the rest of the zone, so they can't show that a crystal is stable. Against 15 or more crystals' measurements, r²SCAN's and HSE06's highest frequency was typically 2 or 3% off, more if soft. Our DFT code gives the force constants, or VASP the forces on displaced atoms, from which our own scripts take them. The scripts impose the crystal's symmetry and the acoustic sum rule, and find the modes."}, "notes": ["VASP calculated the vibrations at Γ from displacements in optB88-vdW, for the relaxed crystal."], "structure": {"cell": {"a": 3.123, "c": 5.013}, "sites": [["Al", "2b", "1/3", "2/3", 0], ["N", "2b", "1/3", "2/3", 0.3812]], "relaxed_in": "optB88-vdW", "starting_structure": "a measured one from the Crystallography Open Database"}, "values": {"lowest_optical_vibration_at_Γ_in_cm⁻¹": 240, "highest_vibration_at_Γ_without_the_longitudinal_shift_in_cm⁻¹": 717}, "notes_on_the_results": {"notes": ["Optical vibrations at Γ in cm⁻¹, each with the element that has the largest share of its kinetic energy: 240 (×2, 71% Al), 546 (100% Al), 606 (66% N), 646 (×2, 71% N), 659 (×2, 66% N), 717 (100% N). In a polar crystal these are the transverse frequencies.", "Each element's frequency in cm⁻¹, if one of its atoms moved in every primitive cell, all in step, with the other atoms held, as a root mean square over sites and directions: Al 417 and N 571. That leaves out the forces between an atom and its own copies, the nearest 3.1 Å away, so an atom that moved alone could be far faster. The root mean square of all the frequencies at Γ, with the three acoustic ones as zero, is 500 cm⁻¹."]}, "run_times": {"this_calculation": ["VASP, optB88-vdW forces in one displaced cell for Γ phonons, 4 runs (4 atoms, 320 k-points): 21 to 26 s each on 16 vCPUs, summing to 91 s."]}}